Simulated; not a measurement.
{"formula": "CaPdIrO6", "space_group": "P-31c", "property": "dielectric response", "method": {"name": "r²SCAN finite displacements for the vibrations and the Born charges, by forces and Berry phases, and HSE06 perturbation theory for the electronic permittivity, at 0 K, in its magnetic order", "program": "dft", "known_error": "In our tests of this method on magnetic insulators in which HSE06 gave a value, most of them with a U, the electronic permittivity was typically 5% from the measured one (12 crystals, whose mean errors reached 10%), and the static one typically 7% (15, many measured at room temperature, whose mean errors reached 21%), but no tested crystal had a moment on a 4d or 5d metal."}, "notes": ["Perturbation theory here doesn't take r²SCAN with spin, so the electronic permittivity is HSE06's, on the same structure.", "The indices and the reflectance, at normal incidence, hold well below the gap and above the vibrations, and the polarisability is by Clausius and Mossotti's relation. A single permittivity is a mean over directions, and the single index and the reflectance follow from the mean electronic permittivity. The principal indices are listed lowest first, and the birefringence is their spread.", "Tensors have x along a and y in the plane of a and b, and a Born tensor is that of the atom at its site's listed position, with a row for each direction of the field.", "The listed frequencies are harmonic, at Γ and transverse, with each degenerate set given once. Stability away from Γ wasn't calculated.", "The values leave out spin–orbit coupling.", "The remaining notes are on the crystal's structure and ground state.", "The magnetic orders were compared without spin–orbit coupling, which is strong on Ir, and can change which is lowest.", "r²SCAN can choose the wrong magnetic order, or give one to a crystal that really has none."], "caution": "Some of these results are doubtful; see the notes after them.", "values": {"static_permittivity": 14.9, "electronic_permittivity": 7.33, "ionic_permittivity": 7.55, "refractive_index": 2.71, "principal_refractive_indices": [2.027, 2.99, 2.99], "birefringence": 0.964, "reflectance_below_the_gap": 0.212, "electronic_polarisability_Å3_per_formula_unit": 18.7, "static_permittivity_tensor": [[16.9, 0, 0], [0, 16.9, 0], [0, 0, 10.9]], "electronic_permittivity_tensor": [[8.94, 0, 0], [0, 8.94, 0], [0, 0, 4.11]], "born_charges_e": [{"site": "Ca", "mean": 3.01, "tensor": [[2.57, -0.45, 0], [0.45, 2.57, 0], [0, 0, 3.88]]}, {"site": "Pd", "mean": 3.68, "tensor": [[4.95, 0, 0], [0, 4.95, 0], [0, 0, 1.14]]}, {"site": "Ir", "mean": 6.02, "tensor": [[7.22, 0, 0], [0, 7.22, 0], [0, 0, 3.61]]}, {"site": "O", "mean": -2.12, "tensor": [[-3.19, -1.55, -0.58], [-0.32, -1.73, -0.91], [0.01, -0.71, -1.44]]}], "infrared_active_frequencies_cm-1": [161, 173, 188, 192, 231, 269, 287, 317, 508, 521, 541, 579, 580, 604], "permittivity_that_each_adds": [1.45, 0.15, 0.07, 1.13, 0.0, 0.31, 0.16, 0.16, 3.04, 0.0, 0.11, 0.42, 0.0, 0.54], "other_optical_frequencies_cm-1": [64, 88, 184, 248, 257, 258, 287, 330, 334, 348, 513, 517, 542, 569, 570, 586, 613, 662, 689, 701], "highest_polar_longitudinal_frequency_cm-1": 685}, "structure": {"cell": {"a": 5.168, "c": 9.963}, "sites": [["Ca", "2b", 0, 0, 0], ["Pd", "2c", "1/3", "2/3", 0.25], ["Ir", "2d", "2/3", "1/3", 0.25], ["O", "12i", 0.0092, 0.3691, 0.6434]], "relaxed_in": "r²SCAN", "starting_structure": "a calculated one from the Alexandria database"}, "ground_state": {"method": "r²SCAN", "program": "dft", "energy_above_hull_meV_per_atom": 14, "magnetic_order": "antiferromagnetic"}, "notes_on_the_results": {"notes": ["Of the 7.55 that the ions add to the mean permittivity, 3.04 comes from the vibration at 508 cm⁻¹ (kinetic energy 83% O and 15% Pd), 1.45 from that at 161 cm⁻¹ (45% O, 36% Ca and 12% Pd) and 1.13 from that at 192 cm⁻¹ (89% Ca). The polar vibrations' mean frequency, weighted by what each adds and taken over inverse squares, is 254 cm⁻¹.", "The lowest optical vibration's kinetic energy is 50% Ir, 27% Pd and 23% O, and the highest one's 100% O.", "Where the gap without exact exchange is narrow or closed, as it is here, HSE06's electronic permittivity can be far off.", "The structure's symmetry forbids piezoelectricity.", "For comparison, the crystal was relaxed again and calculated wholly in PBEsol, with a U of 2.5 eV on Ir. Its volume there is 1.1% smaller. Its gap on the k-mesh is then 0.56 eV. That gives a mean electronic permittivity of 11.04 and a static one of 17.9, with the lowest vibration at 63 cm⁻¹. That relaxation, and any run in PBEsol with phonons or Berry phases, count in this record's times, but not in its values.", "The remaining notes are on the crystal's structure and ground state.", "Without a U, the gap in r²SCAN of a compound with moments on an open d shell can be several times too narrow."]}, "run_times": {"this_property": ["r²SCAN finite-difference Γ-point phonons with their ground state (18 atoms, 144 k-points, spin-polarised): 9.4 min on 16 vCPUs (Intel Xeon).", "r²SCAN single point with Berry-phase polarisation, 10 runs (18 atoms, 196 k-points, spin-polarised): 13 to 61 s each on 16 vCPUs (Intel Xeon), summing to 7.5 min.", "HSE06 single point (18 atoms, 48 k-points, spin-polarised): 84 s on 16 vCPUs (Intel Xeon).", "HSE06 DFPT permittivity and Born charges with their ground state (18 atoms, 48 k-points, further k-points of its own for the field's response, spin-polarised): 6.0 min on 32 vCPUs (Intel Xeon).", "PBEsol+U single point, 3 runs (18 atoms, spin-polarised): from 13 s (48 k-points) to 37 s (196 k-points) on 4 vCPUs (AMD EPYC), summing to 86 s.", "PBEsol+U relaxation (18 atoms, 108 k-points, spin-polarised, 5 steps): 16 s on 16 vCPUs (AMD EPYC).", "PBEsol+U single point with band energies, 2 runs (18 atoms, 196 k-points, spin-polarised): 18 s (bands at 15 k-points) and 24 s (bands at 73 k-points) on 16 vCPUs (AMD EPYC).", "PBEsol+U DFPT Γ-point phonons, permittivity and Born charges with their ground state (18 atoms, 196 k-points, further k-points of its own for the field's response, spin-polarised): 4.2 min on 16 vCPUs (Intel Xeon).", "Together these used 9.6 vCPU-hours."]}}